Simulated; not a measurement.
{"defect": "In in place of P (an antisite)", "place": "1.1 Å into the InP from interface 2, the lower cation-terminated (001) face of InP under Al₂O₃", "stack": "Al₂O₃ on In-terminated InP(001)", "series": ["In on the P site of InP in a stack of Al₂O₃ on In-terminated InP(001), by its depth at interface 2, the lower cation-terminated (001) face of InP under Al₂O₃"], "model": "The clean cell has 262 atoms and is 11.8 × 11.8 Å in the plane. It repeats 19 Å of InP and 13 Å of amorphous Al₂O₃, with no vacuum. The cell is a periodic stack of 19 Å of InP(001), at its own r²SCAN lattice in the plane, and 13 Å of amorphous Al₂O₃, of about 3.2 g/cm³. The channel's two faces have 34 In–O and 2 In–H bonds. The film has just enough oxygen to close every shell. The learned potentials NEP89 and PET-MAD melted the film and cooled it over about 140 ps, with restraints that kept the faces' chosen bonds, the layers and a small dipole, and kept it from crystallising. It was chosen from several such quenches for a clean gap and a weak field in the channel, in r²SCAN, as Al₂O₃ on cation-terminated In₀.₅Ga₀.₅As(001), whose elements were then changed. r²SCAN made and undid 12 defects in it, to let it settle, and relaxed its atoms and its period. A real interface has many local structures, and this is only one model. The disorder of so small a cell leaves a built-in field of about 0.5 V/nm in the film, in HSE06, which shifts its levels with depth.", "method": "Plane-wave PAW DFT in our DFT code, with waves that fade out about a cutoff of 510 eV and end at 561, the one k-point (¼, ¼, ¼) and 0.01 eV of Gaussian smearing. The meta-GGA r²SCAN and the screened hybrid HSE06 each relaxed all the atoms, at a fixed lattice. The learned potential PET-MAD, which knows no charge, relaxed 46 starts near this site and proposed 12 forms. Rough neutral single points, and then the relaxed states' orbitals, suggested which charges could be stable with the Fermi level between about -1.3 and 2.9 eV on HSE06's scale below. No charge past ±4 was tried, nor past ±2 in a cell that differs from the clean one only by an O atom or an added H. r²SCAN relaxed the likeliest forms, and some that were built by rule, with the charge +4, +3, +2, +1, 0, −1 or −2. In each charge that it held, it also relaxed any new form among the lowest two that another learned potential found from those forms and 32 or more distortions. That search had two rounds, whose starts and forms are counted together, repeats included. The second had more and other distortions, and handed up to twice as many forms to r²SCAN. In the end each charge's Gaussian was moved across the layers from the defect's centre, by its fitted dipole over that charge and by 4 Å at most. The dipole was fitted again there, and that correction is the one used unless it gave a lower energy. The forms were then ranked again. HSE06 relaxed the lowest of them and further starts, with the charge +4, +3, +2, +1, 0, −1 or −2. Each charge's lowest state was then solved again, in every functional, with a free spin and a search for lower electronic states. A charge counts only if it stays at the defect. Its periodic images are removed by this study's own solution of Komsa and Pasquarello's model, with a Gaussian charge and a fitted dipole between layers of calculated permittivity, lined up at the far atoms. As a check, HSE06 relaxed each state again in a cell of twice the area, without that search. A layer's band edges are calculated apart, in the same functional on a k-mesh, and lined up by the potential at its inner atoms. They are the bulk material's, and lack a thin layer's confinement, though a monolayer's are those of the lone sheet. A crystal's have r²SCAN's shift from spin–orbit coupling, which nothing else has, and a glass's lie in the tails of its bands. No energy has vibrations or temperature.", "known_errors": "Against 10 measured levels of dangling bonds at Si and SiC under SiO₂, HSE06 was 0.58 eV off on average (28% of the gap). That failed our check, as it did no better between like cases than predicting no change. On Si its +1/0 levels were on average 0.31 eV too low (28%), and its 0/−1 levels 0.13 eV too high (12%). On SiC those of a C adatom over a second-layer C, which may not be the measured centre, were 2.01 eV too high (62%). Against 46 measured levels of main-group defects in bulk crystals, placed in the middle of such stacks' channels, HSE06 gave a value for 43, and was 0.13 eV off on average (7% of the gap). That missed our marks, but beat predicting no change between like cases. Against 24 measured levels of transition metals placed likewise, HSE06 was 0.18 eV off on average (13% of the gap). That passed our check. Against 9 measured levels in insulators, which are less surely assigned, HSE06 gave a value for 7, and was 0.54 eV off on average (8% of the insulator's calculated gap), mostly too low. That missed our marks, but beat predicting no change between like cases. Against 36 measured valence offsets at insulators, HSE06 was 0.73 eV off on average (36% of their size), mostly too low. That missed our marks, but beat predicting no change between like cases. HSE06's isotropic hyperfine couplings were a median of 22% from 9 measured ones. That missed our marks, but beat predicting no change between like cases. This stack's HSE06 barrier for electrons from the valence edge of InP into amorphous Al₂O₃, as a mean over its interfaces, is 0.16 eV (4%) over the median of 2 laboratories' measurements, which span 0.6 eV. A 4×4 k-mesh moved r²SCAN's formation energies of seven defects by up to 0.03 eV (about 1%) in a stack on Si that is 12 Å wide, and a Si vacancy's by 0.18 eV (about 5%) in one of 11 Å. The search for forms had one round unless the method says two, and it can miss a lower one, above all in a glass. After one round, a harder search put some charge over 0.1 eV lower in r²SCAN in 18 of 70 random defects, by 0.55 eV on average (19% of those formation energies) and up to 1.3. After two, a third round did so in 8 of 50 others, by 0.47 eV on average (23% of those formation energies) and up to 1.0. A state with fewer than two unpaired electrons had our DFT code's light search for lower electronic states, and its standard one lowered none of 180 such states. In 139 defects, VASP's r²SCAN levels on the same structures differed by 0.02 eV on average (0.8% of the first layer's HSE06 gap).", "notes": ["In HSE06 these atoms have left their sites in the clean stack, by up to 2.0 Å: in charge +4, +3, +2, +1 and 0, In263. The energies and levels of such a charge include that rearrangement.", "In charge +4 and +1 the atoms ended in different forms in HSE06 and r²SCAN, so part of their difference is one of structure.", "In HSE06's charge −2 the stack has rebonded well beyond the defect, and an atom over 5 Å away has moved by over 1 Å. Its energy and levels include that rearrangement.", "At a level outside the gap of InP, one of the two charges would in time give its carrier to those bands. It stays at the defect here, since this thin cell's gap is wider or its own atoms hold it."], "conventions": "Edges, levels and orbitals count from each functional's own valence edge of InP, where that layer comes nearest to the defect. A formation energy has the Fermi level there, and exchanges atoms with tetragonal In and black P. A solid element has its r²SCAN structure, a dense k-mesh, and no spin unless it's Cr, Mn, Fe, Co or Ni. A hybrid's energy for a metal is a doubtful zero, as the program often warned there of an unstable state, and its search lowered Co and Ni by 0.1 to 0.3 eV an atom. Atoms keep their numbers in the clean stack. The near atoms' places count from the defect's centre, with z across the layers. Each is at its periodic image nearest that, so a bond may cross the cell's edge. An IAO charge is an atom's charge in our DFT code's intrinsic atomic orbitals. A distortion includes any shift of whole layers against each other, which so small a cell can exaggerate.", "the_site_in_the_clean_stack_in_HSE06": {"atoms": [{"atom": "P14", "bonds_angstrom": ["In 2.556", "In 2.565", "In 2.575", "In 2.583"], "bond_angles_degrees": [105.1, 106.3, 107.3, 107.5, 115.3, 115.6], "iao_charge": -0.34}]}, "band_edges_eV": {"HSE06": {"InP": {"valence": 0.0, "conduction": 1.32}, "amorphous Al₂O₃": {"valence": -1.3, "conduction": 4.14}}, "HISS": {"InP": {"valence": 0.0, "conduction": 1.7}, "amorphous Al₂O₃": {"valence": -1.75, "conduction": 4.76}}, "TASK": {"InP": {"valence": 0.0, "conduction": 1.78}, "amorphous Al₂O₃": {"valence": -0.83, "conduction": 5.28}}, "r²SCAN": {"InP": {"valence": 0.0, "conduction": 1.0}, "amorphous Al₂O₃": {"valence": -0.75, "conduction": 3.62}}, "G₀W₀ from HSE06, in the bulk crystal, on HSE06's scale, with no like correction to the defect's levels": {"known_error": "G₀W₀'s edges aren't shown to be better than the hybrids'. It has no vertex terms or vibrations, its gap of Si is 1.41 eV, or 26% over the 1.12 measured at room temperature, and a start from r²SCAN made seven crystals' gaps 6 to 15% narrower.", "InP": {"valence": -0.57, "conduction": 0.9}}}, "lowest held charges as the Fermi level rises through the gap of InP": {"HSE06": ["+4", "+3", "+2", "0"], "HISS": ["+4", "+3", "+2", "0", "−1"], "TASK": ["+2", "0", "−1", "−2"], "r²SCAN": ["+4", "+2", "0"]}, "charge_transition_levels": [{"charges": "+4/+3", "eV": {"HSE06": 0.13, "HISS": 0.19, "TASK": -0.06, "r²SCAN": 0.06}, "against InP": {"in the gap": ["HSE06", "HISS", "r²SCAN"], "under the valence edge": ["TASK"]}, "in_HSE06": {"both_charges_can_be_the_lowest": true, "mass_weighted_distortion_angstrom_root_u": 15.1, "note": "The two charges differ in their bonds, so the distortion and any relaxation energy include that rebonding, which may have a barrier.", "from the edges of InP, eV": {"over_valence": 0.13, "under_conduction": 1.19}, "from the edges of amorphous Al₂O₃, eV": {"over_valence": 1.43, "under_conduction": 4.01}, "at the fixed atoms of charge +4": {"relaxation_energy_eV": 0.94}, "eV in a cell of twice the area": 0.13}}, {"charges": "+4/+2", "eV": {"HSE06": 0.13, "HISS": 0.22, "TASK": -0.06, "r²SCAN": 0.0}, "against InP": {"in the gap": ["HSE06", "HISS", "r²SCAN"], "under the valence edge": ["TASK"]}}, {"charges": "+3/+2", "eV": {"HSE06": 0.13, "HISS": 0.24, "TASK": -0.06, "r²SCAN": -0.05}, "against InP": {"in the gap": ["HSE06", "HISS"], "under the valence edge": ["TASK", "r²SCAN"]}, "in_HSE06": {"both_charges_can_be_the_lowest": true, "mass_weighted_distortion_angstrom_root_u": 4.6, "from the edges of InP, eV": {"over_valence": 0.13, "under_conduction": 1.19}, "from the edges of amorphous Al₂O₃, eV": {"over_valence": 1.44, "under_conduction": 4.0}}}, {"charges": "+2/+1", "eV": {"HSE06": 1.09, "HISS": 1.33, "TASK": 0.82, "r²SCAN": 0.74}, "against InP": {"in the gap": ["HSE06", "HISS", "TASK", "r²SCAN"]}, "in_HSE06": {"both_charges_can_be_the_lowest": false, "mass_weighted_distortion_angstrom_root_u": 7.5, "from the edges of InP, eV": {"over_valence": 1.09}, "from the edges of amorphous Al₂O₃, eV": {"over_valence": 2.39, "under_conduction": 3.04}, "at the fixed atoms of charge +1": {"relaxation_energy_eV": 0.67}, "eV in a cell of twice the area": 0.98}}, {"charges": "+2/0", "eV": {"HSE06": 0.89, "HISS": 1.07, "TASK": 0.68, "r²SCAN": 0.61}, "against InP": {"in the gap": ["HSE06", "HISS", "TASK", "r²SCAN"]}, "in_HSE06": {"both_charges_can_be_the_lowest": true, "mass_weighted_distortion_angstrom_root_u": 23.2, "that without the shift of the whole InP against the rest": 20.0, "note": "The two charges differ in their bonds, so the distortion and any relaxation energy include that rebonding, which may have a barrier.", "from the edges of InP, eV": {"over_valence": 0.89, "under_conduction": 0.43}, "from the edges of amorphous Al₂O₃, eV": {"over_valence": 2.19, "under_conduction": 3.25}, "eV in a cell of twice the area": 0.93}}, {"charges": "+1/0", "eV": {"HSE06": 0.68, "HISS": 0.8, "TASK": 0.54, "r²SCAN": 0.48}, "against InP": {"in the gap": ["HSE06", "HISS", "TASK", "r²SCAN"]}, "in_HSE06": {"both_charges_can_be_the_lowest": false, "mass_weighted_distortion_angstrom_root_u": 22.8, "that without the shift of the whole InP against the rest": 20.1, "note": "The two charges differ in their bonds, so the distortion and any relaxation energy include that rebonding, which may have a barrier.", "from the edges of InP, eV": {"over_valence": 0.68, "under_conduction": 0.64}, "from the edges of amorphous Al₂O₃, eV": {"over_valence": 1.99, "under_conduction": 3.45}, "eV in a cell of twice the area": 0.89}}, {"charges": "0/−1", "eV": {"HSE06": 1.34, "HISS": 1.49, "TASK": 1.02, "r²SCAN": 1.07}, "against InP": {"over the conduction edge": ["HSE06", "r²SCAN"], "in the gap": ["HISS", "TASK"]}, "in_HSE06": {"both_charges_can_be_the_lowest": true, "mass_weighted_distortion_angstrom_root_u": 12.8, "note": "The two charges differ in their bonds, so the distortion and any relaxation energy include that rebonding, which may have a barrier.", "from the edges of InP, eV": {"over_valence": 1.34, "under_conduction": -0.02}, "from the edges of amorphous Al₂O₃, eV": {"over_valence": 2.64, "under_conduction": 2.8}, "at the fixed atoms of charge −1": {"relaxation_energy_eV": 0.52}, "eV in a cell of twice the area": 1.24}}, {"charges": "−1/−2", "eV": {"HSE06": 1.59, "HISS": 1.79, "TASK": 1.55, "r²SCAN": 1.35}, "against InP": {"over the conduction edge": ["HSE06", "HISS", "r²SCAN"], "in the gap": ["TASK"]}, "in_HSE06": {"both_charges_can_be_the_lowest": true, "mass_weighted_distortion_angstrom_root_u": 3.3, "from the edges of InP, eV": {"over_valence": 1.59, "under_conduction": -0.27}, "from the edges of amorphous Al₂O₃, eV": {"over_valence": 2.89, "under_conduction": 2.55}, "at the fixed atoms of charge −1": {"relaxation_energy_eV": 0.21}, "at the fixed atoms of charge −2": {"relaxation_energy_eV": 0.28}, "eV in a cell of twice the area": 1.48}}], "U = E(q+1) + E(q−1) − 2E(q), in eV, by q": {"+3": {"HSE06": 0.0, "HISS": 0.05, "TASK": 0.0, "r²SCAN": -0.11}, "+2": {"HSE06": 0.96, "HISS": 1.09, "TASK": 0.88, "r²SCAN": 0.79}, "+1": {"HSE06": -0.41, "HISS": -0.53, "TASK": -0.28, "r²SCAN": -0.26}, "0": {"HSE06": 0.65, "HISS": 0.69, "TASK": 0.48, "r²SCAN": 0.59}, "−1": {"HSE06": 0.25, "HISS": 0.3, "TASK": 0.53, "r²SCAN": 0.27}}, "charge_states": [{"charge": "+4", "formation_energy_eV": {"HSE06": -0.36, "HISS": -0.85, "r²SCAN": 0.32}, "in_HSE06": {"net_spin_moment_mu_B": 0, "atoms": [{"atom": "In263", "bonds_angstrom": {"O118": 2.114, "O126": 2.251, "In17": 2.94}, "bond_angles_degrees": [104.5, 111.1, 120.0], "iao_charge": 0.67}, {"atom": "In1", "bonds_angstrom": {"O119": 2.131, "O251": 2.133, "P16": 2.519, "P9": 2.581}, "bond_angles_degrees": [79.3, 96.2, 104.2, 111.1, 123.4, 136.1], "iao_charge": 0.86, "iao_charge_in_the_clean_stack": 0.93}, {"atom": "O121", "bonds_angstrom": {"Al258": 1.737, "Al197": 1.792, "In2": 2.307}, "bond_angles_degrees": [92.6, 111.7, 116.7], "iao_charge": -0.89, "iao_charge_in_the_clean_stack": -0.89}, {"atom": "O126", "bonds_angstrom": {"Al213": 1.798, "In6": 2.133, "In263": 2.251}, "bond_angles_degrees": [103.7, 104.5, 148.3], "iao_charge": -0.84, "iao_charge_in_the_clean_stack": -0.85}, {"atom": "Al197", "bonds_angstrom": {"O249": 1.759, "O118": 1.768, "O121": 1.792, "O227": 1.82}, "bond_angles_degrees": [91.9, 97.5, 102.8, 106.6, 123.0, 137.5], "iao_charge": 1.31, "iao_charge_in_the_clean_stack": 1.29}, {"atom": "O249", "bonds_angstrom": {"Al197": 1.759, "Al142": 1.835, "Al148": 1.895}, "bond_angles_degrees": [99.3, 116.7, 144.0], "iao_charge": -0.89, "iao_charge_in_the_clean_stack": -0.92}, {"atom": "Al258", "bonds_angstrom": {"O121": 1.737, "O262": 1.747, "O236": 1.757, "O156": 1.769}, "bond_angles_degrees": [93.2, 104.0, 112.1, 113.2, 114.7, 117.8], "iao_charge": 1.33, "iao_charge_in_the_clean_stack": 1.3}], "new_bonds_angstrom": {"In2–O121": 2.31, "In5–H122": 2.03, "In6–O165": 2.13, "In17–In263": 2.94, "O118–In263": 2.11, "O126–In263": 2.25, "Al190–O228": 2.14, "Al197–O249": 1.76}, "broken_bonds_angstrom": {"In1–O121": 3.2, "O126–Al197": 3.31, "O249–Al258": 2.76}, "largest_move_of_a_host_atom_angstrom": {"within 5 Å": 1.45, "beyond": 1.44}, "included_correction_for_periodic_images_eV": 0.78, "near_atoms_angstrom": {"In263": [0.03, -0.86, -0.32], "O118": [1.8, -0.3, -1.33], "In17": [0.58, -1.47, 2.51], "O126": [-0.91, -2.42, -1.64], "In3": [0.56, 3.37, -1.0], "Al197": [1.77, -0.98, -2.96], "P11": [1.8, 2.99, 1.1], "O123": [-0.23, 2.52, -2.67], "O227": [0.26, -0.27, -3.68], "P9": [1.97, -3.02, 0.97], "In2": [3.42, -1.65, -0.57], "In6": [-3.0, -1.98, -1.53], "O117": [-3.69, 0.02, -1.94], "O121": [2.32, -2.58, -2.36], "Al225": [0.36, 1.49, -3.93], "In24": [-2.71, 1.95, 2.7], "Al213": [-0.76, -3.52, -3.05], "In1": [0.72, -4.69, -0.55], "O249": [3.05, -0.72, -4.14], "O251": [0.34, -4.87, -2.64], "P16": [-0.83, -5.57, 1.22], "O119": [1.96, 5.46, -1.04], "Al258": [3.3, -3.4, -3.54], "Al148": [2.69, 0.5, -5.54], "O156": [2.58, -3.44, -5.15], "Al142": [4.77, -1.2, -4.59], "O262": [4.92, -2.79, -3.82], "O236": [3.88, -4.98, -3.03]}}, "change of HSE06's formation energy in a cell of twice the area, eV": 0.06, "higher_forms_without_the_electronic_search": {"r²SCAN": [{"eV_higher": 0.1, "net_spin_moment_mu_B": 0, "new_bonds_angstrom": {"In2–O121": 2.19, "In5–H122": 2.02, "In6–O165": 2.06, "In6–O260": 2.2, "In8–O175": 2.33, "In24–In263": 2.99, "O117–In263": 2.26, "O118–In263": 2.18, "Al143–O184": 2.06, "Al220–O228": 1.89}, "broken_bonds_angstrom": {"In1–O121": 3.37, "In2–O118": 3.89, "In6–O117": 2.8, "In99–O184": 2.95}}, {"eV_higher": 0.16, "net_spin_moment_mu_B": 0, "new_bonds_angstrom": {"In2–O121": 2.32, "In3–O119": 2.46, "In5–H122": 2.02, "In6–O165": 2.14, "In17–In263": 2.96, "O118–In263": 2.12, "O126–In263": 2.28, "Al190–O228": 2.11, "Al197–O249": 1.76}, "broken_bonds_angstrom": {"In1–O121": 3.14, "In3–O118": 3.91, "O126–Al197": 3.3, "O249–Al258": 2.76}}, {"eV_higher": 0.26, "net_spin_moment_mu_B": 0, "new_bonds_angstrom": {"In1–O126": 2.31, "In2–O121": 2.44, "In3–O119": 2.3, "In5–H122": 2.06, "In6–O165": 2.17, "In17–In263": 3.16, "O118–In263": 2.09, "Al190–O228": 2.15, "Al197–O249": 1.77}, "broken_bonds_angstrom": {"In1–O121": 2.79, "In3–O118": 4.08, "O126–Al197": 3.42, "O249–Al258": 2.67}}, {"eV_higher": 0.51, "net_spin_moment_mu_B": 0, "new_bonds_angstrom": {"In3–O119": 2.27, "In6–O165": 2.15, "In17–In263": 3.15, "O118–In263": 2.1, "O123–In263": 2.23, "Al190–O228": 2.21}, "broken_bonds_angstrom": {"In3–O118": 4.38, "O123–Al140": 3.35}}, {"eV_higher": 0.85, "net_spin_moment_mu_B": 0, "new_bonds_angstrom": {"In2–O121": 2.3, "In3–O119": 2.32, "In5–H122": 2.02, "In6–O165": 2.13, "In17–In263": 3.08, "O118–In263": 2.08}, "broken_bonds_angstrom": {"In1–O121": 2.66, "In3–O118": 4.08}}]}}, {"charge": "+3", "formation_energy_eV": {"HSE06": -0.23, "HISS": -0.66, "r²SCAN": 0.38}, "in_HSE06": {"net_spin_moment_mu_B": 1, "atoms": [{"atom": "In263", "bonds_angstrom": {"O118": 2.135, "O126": 2.265, "In3": 2.958, "In17": 2.994}, "bond_angles_degrees": [78.6, 103.0, 107.4, 111.8, 113.7, 131.4], "iao_charge": 0.58}, {"atom": "In1", "bonds_angstrom": {"O119": 2.045, "O251": 2.137, "P16": 2.523, "P9": 2.555}, "bond_angles_degrees": [81.7, 99.1, 104.2, 112.0, 117.6, 137.9], "iao_charge": 0.88, "iao_charge_in_the_clean_stack": 0.93}, {"atom": "O121", "bonds_angstrom": {"Al258": 1.732, "Al197": 1.787, "In2": 2.329}, "bond_angles_degrees": [92.0, 111.5, 117.1], "iao_charge": -0.89, "iao_charge_in_the_clean_stack": -0.89}, {"atom": "O126", "bonds_angstrom": {"Al213": 1.804, "In6": 2.132, "In263": 2.265}, "bond_angles_degrees": [103.5, 104.4, 148.5], "iao_charge": -0.84, "iao_charge_in_the_clean_stack": -0.85}, {"atom": "Al197", "bonds_angstrom": {"O249": 1.762, "O118": 1.763, "O121": 1.787, "O227": 1.821}, "bond_angles_degrees": [92.3, 97.9, 103.6, 105.4, 123.6, 137.0], "iao_charge": 1.31, "iao_charge_in_the_clean_stack": 1.29}, {"atom": "O249", "bonds_angstrom": {"Al197": 1.762, "Al142": 1.831, "Al148": 1.896}, "bond_angles_degrees": [98.7, 117.4, 143.9], "iao_charge": -0.9, "iao_charge_in_the_clean_stack": -0.92}, {"atom": "Al258", "bonds_angstrom": {"O121": 1.732, "O262": 1.75, "O236": 1.752, "O156": 1.776}, "bond_angles_degrees": [91.6, 104.8, 110.8, 112.1, 116.5, 119.0], "iao_charge": 1.33, "iao_charge_in_the_clean_stack": 1.3}], "new_bonds_angstrom": {"In2–O121": 2.33, "In3–In263": 2.96, "In5–H122": 2.05, "In6–O165": 2.13, "In17–In263": 2.99, "O118–In263": 2.13, "O126–In263": 2.27, "Al190–O228": 2.21, "Al197–O249": 1.76}, "broken_bonds_angstrom": {"In1–O121": 3.22, "O126–Al197": 3.34, "O249–Al258": 2.75}, "largest_move_of_a_host_atom_angstrom": {"within 5 Å": 1.33, "beyond": 1.46}, "hirshfeld_spins": {"In3": 0.2, "In17": 0.17, "In263": 0.15, "P9": 0.08}, "hyperfine_couplings_MHz": [{"atom": "In3", "isotope": "In-115", "isotropic": 2517.5, "principal_values": [2455.9, 2460.1, 2636.3]}, {"atom": "In263", "isotope": "In-115", "isotropic": -651.6, "principal_values": [-737.4, -722.0, -495.3]}, {"atom": "In17", "isotope": "In-115", "isotropic": 504.6, "principal_values": [429.9, 434.7, 649.2]}, {"atom": "P11", "isotope": "P-31", "isotropic": 260.3, "principal_values": [240.2, 241.7, 299.0]}], "localised_orbitals": [{"eV": 0.4, "spin": "down", "filling": 0.0, "share_on_the_near_atoms": 0.7, "largest_shares": {"In3": 0.18, "In17": 0.16, "In263": 0.15, "P9": 0.07}}], "included_correction_for_periodic_images_eV": 0.44, "near_atoms_angstrom": {"In263": [-0.06, -0.64, -0.39], "O118": [1.83, -0.3, -1.33], "In3": [-0.11, 2.29, -0.74], "In17": [0.49, -1.41, 2.46], "O126": [-0.95, -2.32, -1.63], "P11": [1.72, 2.97, 1.02], "Al197": [1.8, -0.97, -2.96], "P9": [1.93, -2.97, 1.02], "O227": [0.3, -0.25, -3.69], "O123": [-0.23, 2.53, -2.78], "In2": [3.4, -1.65, -0.53], "In6": [-3.05, -1.99, -1.52], "O117": [-3.71, 0.03, -1.92], "O121": [2.34, -2.57, -2.39], "Al225": [0.39, 1.51, -4.0], "In24": [-2.77, 1.94, 2.74], "Al213": [-0.77, -3.48, -3.0], "In1": [0.75, -4.65, -0.5], "O249": [3.08, -0.7, -4.15], "O251": [0.28, -4.85, -2.58], "P16": [-0.87, -5.62, 1.17], "Al258": [3.34, -3.37, -3.56], "Al148": [2.71, 0.52, -5.55], "O119": [2.22, 5.83, -1.01], "O156": [2.58, -3.42, -5.16], "Al142": [4.79, -1.16, -4.61], "O262": [4.95, -2.75, -3.85], "O236": [3.97, -4.94, -3.11]}}, "change of HSE06's formation energy in a cell of twice the area, eV": 0.06, "higher_forms_without_the_electronic_search": {"HSE06": [{"eV_higher": 0.17, "net_spin_moment_mu_B": 1, "new_bonds_angstrom": {"In2–O121": 2.2, "In3–O118": 2.16, "In5–H122": 2.03, "In6–O165": 2.08, "In8–O175": 2.41, "In17–In263": 2.86, "In24–In263": 2.95, "O118–In263": 2.14, "Al143–O184": 2.08, "Al220–O228": 1.98}, "broken_bonds_angstrom": {"In1–O121": 3.46, "In2–O118": 3.78, "In99–O184": 2.93}}], "r²SCAN": [{"eV_higher": 0.19, "net_spin_moment_mu_B": 1, "new_bonds_angstrom": {"In2–O121": 2.21, "In5–H122": 2.0, "In6–O165": 2.08, "In8–O175": 2.39, "In17–In263": 2.86, "In24–In263": 2.93, "O118–In263": 2.16, "Al143–O184": 2.05, "Al220–O228": 1.97}, "broken_bonds_angstrom": {"In1–O121": 3.42, "In2–O118": 3.78, "In99–O184": 2.94}}, {"eV_higher": 0.29, "net_spin_moment_mu_B": 1, "new_bonds_angstrom": {"In1–O126": 2.35, "In2–O121": 2.42, "In3–O119": 2.39, "In5–H122": 2.03, "In6–O165": 2.23, "In17–In263": 3.0, "O118–In263": 2.14, "Al190–O228": 2.13, "Al197–O249": 1.77}, "broken_bonds_angstrom": {"In1–O121": 2.88, "In3–O118": 4.01, "O126–Al197": 3.36, "O249–Al258": 2.72}}, {"eV_higher": 0.53, "net_spin_moment_mu_B": 1, "new_bonds_angstrom": {"In2–O121": 2.22, "In5–H122": 2.07, "In6–O165": 2.09, "In6–O260": 2.36, "In8–O175": 2.13, "In24–In263": 2.9, "O117–In263": 2.23, "O118–In263": 2.23, "O128–In263": 2.27, "Al220–O228": 1.92}, "broken_bonds_angstrom": {"In1–O121": 3.39, "In2–O118": 3.86, "In6–O117": 2.57, "O175–Al221": 2.77, "Al188–O203": 2.56}}, {"eV_higher": 0.64, "net_spin_moment_mu_B": 1, "new_bonds_angstrom": {"In2–O121": 2.23, "In3–In263": 2.88, "In5–H122": 1.99, "In6–O165": 2.13, "In17–In263": 2.87, "O118–In263": 2.09}, "broken_bonds_angstrom": {"In1–O121": 2.97, "In3–O118": 3.32}}, {"eV_higher": 0.74, "net_spin_moment_mu_B": 1, "new_bonds_angstrom": {"In2–O121": 2.21, "In3–O119": 2.4, "In5–H122": 2.01, "In6–O165": 2.14, "In17–In263": 2.89, "In24–In263": 2.95, "O118–In263": 2.01}, "broken_bonds_angstrom": {"In1–O121": 3.14, "In2–O118": 3.07, "In3–O118": 3.65}}, {"eV_higher": 0.88, "net_spin_moment_mu_B": 1, "new_bonds_angstrom": {"In3–O119": 2.37, "In6–O165": 2.14, "In17–In263": 2.91, "In24–In263": 3.26, "O118–In263": 2.15}, "broken_bonds_angstrom": {"In3–O118": 3.98}}]}}, {"charge": "+2", "formation_energy_eV": {"HSE06": -0.09, "HISS": -0.42, "r²SCAN": 0.33}, "in_HSE06": {"net_spin_moment_mu_B": 0, "atoms": [{"atom": "In263", "bonds_angstrom": {"O118": 2.153, "O126": 2.338, "In3": 2.79, "In17": 2.809}, "bond_angles_degrees": [83.8, 98.8, 107.1, 112.2, 118.1, 126.4], "iao_charge": 0.5}, {"atom": "In1", "bonds_angstrom": {"O119": 2.044, "O251": 2.158, "P16": 2.534, "P9": 2.542}, "bond_angles_degrees": [81.6, 98.3, 104.3, 111.0, 116.7, 140.1], "iao_charge": 0.87, "iao_charge_in_the_clean_stack": 0.93}, {"atom": "O121", "bonds_angstrom": {"Al258": 1.727, "Al197": 1.788, "In2": 2.352}, "bond_angles_degrees": [91.6, 112.5, 117.5], "iao_charge": -0.89, "iao_charge_in_the_clean_stack": -0.89}, {"atom": "O126", "bonds_angstrom": {"Al213": 1.795, "In6": 2.114, "In263": 2.338}, "bond_angles_degrees": [102.8, 104.0, 150.1], "iao_charge": -0.85, "iao_charge_in_the_clean_stack": -0.85}, {"atom": "Al197", "bonds_angstrom": {"O118": 1.758, "O249": 1.775, "O121": 1.788, "O227": 1.829}, "bond_angles_degrees": [92.3, 97.6, 103.6, 105.1, 124.4, 137.2], "iao_charge": 1.31, "iao_charge_in_the_clean_stack": 1.29}, {"atom": "O249", "bonds_angstrom": {"Al197": 1.775, "Al142": 1.832, "Al148": 1.895}, "bond_angles_degrees": [98.5, 118.0, 143.5], "iao_charge": -0.9, "iao_charge_in_the_clean_stack": -0.92}, {"atom": "Al258", "bonds_angstrom": {"O121": 1.727, "O262": 1.751, "O236": 1.751, "O156": 1.78}, "bond_angles_degrees": [91.6, 104.2, 110.6, 111.8, 117.0, 119.5], "iao_charge": 1.33, "iao_charge_in_the_clean_stack": 1.3}], "new_bonds_angstrom": {"In2–O121": 2.35, "In3–In263": 2.79, "In5–H122": 2.03, "In6–O165": 2.15, "In17–In263": 2.81, "O118–In263": 2.15, "O126–In263": 2.34, "Al190–O228": 2.19, "Al197–O249": 1.78}, "broken_bonds_angstrom": {"In1–O121": 3.19, "O126–Al197": 3.31, "O249–Al258": 2.76}, "largest_move_of_a_host_atom_angstrom": {"within 5 Å": 1.29, "beyond": 1.49}, "localised_orbitals": [{"eV": -0.17, "spin": "both", "filling": 1.0, "share_on_the_near_atoms": 0.61, "largest_shares": {"In3": 0.15, "In263": 0.14, "In17": 0.13, "P9": 0.08}}], "included_correction_for_periodic_images_eV": 0.22, "near_atoms_angstrom": {"In263": [-0.09, -0.55, -0.3], "O118": [1.82, -0.32, -1.27], "In3": [-0.33, 2.19, -0.8], "In17": [0.41, -1.38, 2.33], "O126": [-0.96, -2.27, -1.62], "P11": [1.7, 2.93, 0.95], "Al197": [1.79, -0.95, -2.91], "O227": [0.3, -0.21, -3.68], "P9": [1.97, -3.02, 1.1], "In2": [3.36, -1.68, -0.47], "O123": [-0.27, 2.61, -2.84], "In6": [-3.05, -1.96, -1.5], "O117": [-3.73, 0.04, -1.92], "O121": [2.32, -2.57, -2.38], "Al225": [0.37, 1.54, -4.0], "In24": [-2.73, 1.9, 2.74], "Al213": [-0.78, -3.45, -2.97], "In1": [0.78, -4.63, -0.48], "O249": [3.06, -0.67, -4.12], "O251": [0.28, -4.83, -2.57], "P16": [-0.85, -5.63, 1.19], "Al258": [3.32, -3.36, -3.54], "Al148": [2.7, 0.53, -5.53], "O119": [2.22, 5.83, -1.0], "O156": [2.56, -3.4, -5.15], "Al142": [4.77, -1.15, -4.59], "O262": [4.93, -2.74, -3.84], "O236": [3.95, -4.94, -3.12]}}, "change of HSE06's formation energy in a cell of twice the area, eV": 0.03, "higher_forms_without_the_electronic_search": {"HSE06": [{"eV_higher": 0.07, "net_spin_moment_mu_B": 0, "new_bonds_angstrom": {"In3–In263": 2.71, "In6–O165": 2.18, "In17–In263": 2.77, "O118–In263": 2.14, "Al190–O228": 2.21, "Al197–O249": 1.79}, "broken_bonds_angstrom": {"O126–Al197": 3.28, "O249–Al258": 2.66}}], "r²SCAN": [{"eV_higher": 0.07, "net_spin_moment_mu_B": 0, "new_bonds_angstrom": {"In3–In263": 2.73, "In5–H122": 2.13, "In6–O165": 2.19, "In17–In263": 2.78, "O118–In263": 2.15, "Al190–O228": 2.16, "Al197–O249": 1.79}, "broken_bonds_angstrom": {"In3–O118": 3.54, "O126–Al197": 3.25, "O249–Al258": 2.67}}, {"eV_higher": 0.4, "net_spin_moment_mu_B": 0, "new_bonds_angstrom": {"In2–O121": 2.25, "In3–In263": 2.7, "In5–H122": 1.96, "In6–O165": 2.14, "In17–In263": 2.75, "O118–In263": 2.12}, "broken_bonds_angstrom": {"In1–O121": 3.02, "In3–O118": 3.29}}, {"eV_higher": 0.49, "net_spin_moment_mu_B": 0, "new_bonds_angstrom": {"In2–O121": 2.23, "In5–H122": 2.01, "In6–O165": 2.11, "In8–O175": 2.49, "In17–In263": 2.69, "In24–In263": 2.79, "O118–In263": 2.16, "Al143–O184": 2.06, "Al220–O228": 2.02}, "broken_bonds_angstrom": {"In1–O121": 3.42, "In2–O118": 3.75, "In99–O184": 2.93}}, {"eV_higher": 0.52, "net_spin_moment_mu_B": 0, "new_bonds_angstrom": {"In3–In263": 2.68, "In6–O165": 2.14, "In17–In263": 2.75, "O118–In263": 2.16}, "broken_bonds_angstrom": {"In3–O118": 3.34}}, {"eV_higher": 0.79, "net_spin_moment_mu_B": 0, "new_bonds_angstrom": {"In1–O126": 2.35, "In3–O119": 2.32, "In5–H122": 2.03, "In6–In263": 2.82, "In24–In263": 3.19, "O118–In263": 2.15, "O123–In263": 2.23, "Al190–O228": 2.21}, "broken_bonds_angstrom": {"In3–O118": 4.27, "O123–Al140": 3.25}}, {"eV_higher": 1.0, "net_spin_moment_mu_B": 0, "new_bonds_angstrom": {"In2–O121": 2.4, "In3–O119": 2.39, "In5–H122": 2.07, "In6–In263": 2.81, "In17–In263": 2.81, "O118–In263": 2.12}, "broken_bonds_angstrom": {"In3–O118": 4.11}}]}}, {"charge": "+1", "formation_energy_eV": {"HSE06": 1.0, "HISS": 0.91, "r²SCAN": 1.06}, "in_HSE06": {"net_spin_moment_mu_B": 1, "atoms": [{"atom": "In263", "bonds_angstrom": {"O118": 2.169, "O126": 2.369, "In3": 2.801, "In17": 2.816}, "bond_angles_degrees": [86.0, 100.2, 108.1, 112.5, 114.5, 127.7], "iao_charge": 0.49}, {"atom": "In24", "bonds_angstrom": {"P32": 2.574, "P29": 2.58, "P15": 2.613}, "bond_angles_degrees": [99.2, 106.7, 111.7], "iao_charge": 0.2, "iao_charge_in_the_clean_stack": 0.31}, {"atom": "In1", "bonds_angstrom": {"O119": 2.049, "O251": 2.175, "P16": 2.535, "P9": 2.55}, "bond_angles_degrees": [81.1, 98.5, 104.7, 110.6, 115.9, 140.9], "iao_charge": 0.86, "iao_charge_in_the_clean_stack": 0.93}, {"atom": "O121", "bonds_angstrom": {"Al258": 1.721, "Al197": 1.776, "In2": 2.45}, "bond_angles_degrees": [89.7, 112.5, 116.3], "iao_charge": -0.9, "iao_charge_in_the_clean_stack": -0.89}, {"atom": "O126", "bonds_angstrom": {"Al213": 1.783, "In6": 2.107, "In263": 2.369}, "bond_angles_degrees": [101.1, 106.0, 149.4], "iao_charge": -0.85, "iao_charge_in_the_clean_stack": -0.85}, {"atom": "Al197", "bonds_angstrom": {"O118": 1.751, "O249": 1.776, "O121": 1.776, "O227": 1.833}, "bond_angles_degrees": [93.7, 98.6, 103.2, 105.7, 123.3, 135.2], "iao_charge": 1.31, "iao_charge_in_the_clean_stack": 1.29}, {"atom": "O249", "bonds_angstrom": {"Al197": 1.776, "Al142": 1.827, "Al148": 1.887}, "bond_angles_degrees": [99.1, 118.1, 142.8], "iao_charge": -0.9, "iao_charge_in_the_clean_stack": -0.92}, {"atom": "Al258", "bonds_angstrom": {"O121": 1.721, "O236": 1.751, "O262": 1.753, "O156": 1.785}, "bond_angles_degrees": [91.4, 103.7, 110.1, 111.3, 117.7, 120.5], "iao_charge": 1.33, "iao_charge_in_the_clean_stack": 1.3}], "new_bonds_angstrom": {"In2–O121": 2.45, "In3–In263": 2.8, "In5–H122": 2.06, "In6–O165": 2.18, "In17–In263": 2.82, "O118–In263": 2.17, "O126–In263": 2.37, "Al190–O228": 2.18, "Al197–O249": 1.78}, "broken_bonds_angstrom": {"In1–O121": 3.17, "O126–Al197": 3.33, "O249–Al258": 2.76}, "largest_move_of_a_host_atom_angstrom": {"within 5 Å": 1.29, "beyond": 1.47}, "hirshfeld_spins": {"In24": 0.38, "In263": 0.09, "P32": 0.08, "P15": 0.08}, "hyperfine_couplings_MHz": [{"atom": "In24", "isotope": "In-115", "isotropic": 3062.0, "principal_values": [2948.3, 2954.7, 3282.9]}, {"atom": "In263", "isotope": "In-115", "isotropic": 1996.2, "principal_values": [1987.1, 1998.1, 2003.4]}, {"atom": "P32", "isotope": "P-31", "isotropic": 150.9, "principal_values": [123.0, 126.0, 203.7]}, {"atom": "P15", "isotope": "P-31", "isotropic": 115.2, "principal_values": [87.4, 89.3, 169.0]}], "localised_orbitals": [{"eV": -0.01, "spin": "up", "filling": 1.0, "share_on_the_near_atoms": 0.63, "largest_shares": {"In3": 0.15, "In17": 0.13, "In263": 0.13, "P9": 0.07}}, {"eV": 0.04, "spin": "down", "filling": 1.0, "share_on_the_near_atoms": 0.64, "largest_shares": {"In3": 0.15, "In17": 0.14, "In263": 0.13, "P9": 0.09}}, {"eV": 0.5, "spin": "up", "filling": 1.0, "share_on_the_near_atoms": 0.56, "largest_shares": {"In24": 0.31, "P15": 0.08, "In263": 0.08, "P32": 0.08}}, {"eV": 1.41, "spin": "down", "filling": 0.0, "share_on_the_near_atoms": 0.56, "largest_shares": {"In24": 0.27, "In263": 0.09, "P32": 0.06, "P15": 0.06}}], "included_correction_for_periodic_images_eV": 0.1, "near_atoms_angstrom": {"In263": [-0.07, -0.55, -0.33], "O118": [1.87, -0.32, -1.28], "In3": [-0.38, 2.2, -0.72], "In17": [0.36, -1.31, 2.35], "O126": [-0.97, -2.31, -1.63], "P11": [1.71, 2.94, 0.96], "Al197": [1.8, -0.97, -2.9], "In24": [-2.3, 1.61, 2.37], "O227": [0.3, -0.24, -3.67], "P9": [1.95, -2.98, 1.11], "In2": [3.39, -1.65, -0.43], "O123": [-0.31, 2.57, -2.8], "In6": [-3.03, -1.93, -1.47], "O117": [-3.73, 0.06, -1.92], "O121": [2.28, -2.6, -2.39], "Al225": [0.35, 1.53, -3.96], "Al213": [-0.79, -3.47, -2.97], "In1": [0.77, -4.61, -0.46], "P15": [-4.06, 2.94, 0.97], "P32": [-0.98, 3.15, 3.96], "O249": [3.06, -0.68, -4.12], "P29": [-3.91, 0.23, 3.84], "O251": [0.26, -4.85, -2.56], "P16": [-0.85, -5.64, 1.19], "Al258": [3.31, -3.37, -3.54], "Al148": [2.69, 0.52, -5.52], "O119": [2.22, 5.85, -0.99], "O156": [2.55, -3.41, -5.16], "Al142": [4.76, -1.16, -4.59], "O262": [4.92, -2.76, -3.85], "O236": [3.94, -4.95, -3.14]}}, "change of HSE06's formation energy in a cell of twice the area, eV": -0.09, "higher_forms_without_the_electronic_search": {"r²SCAN": [{"eV_higher": 0.22, "net_spin_moment_mu_B": 1, "new_bonds_angstrom": {"In2–O121": 2.28, "In3–In263": 2.73, "In5–H122": 1.97, "In6–O165": 2.32, "In6–In263": 3.13, "In17–In263": 2.77, "O118–In263": 2.19}, "broken_bonds_angstrom": {"In1–O121": 2.89, "In3–O118": 3.26}}, {"eV_higher": 0.32, "net_spin_moment_mu_B": 1, "new_bonds_angstrom": {"In1–O126": 2.37, "In3–In263": 2.72, "In5–H122": 2.06, "In6–O165": 2.21, "In17–In263": 2.76, "In24–In263": 2.94, "Al190–O228": 2.21, "Al197–O249": 1.81}, "broken_bonds_angstrom": {"In3–O118": 3.54, "O126–Al197": 3.39, "O249–Al258": 2.6}}, {"eV_higher": 0.46, "net_spin_moment_mu_B": 1, "new_bonds_angstrom": {"In2–O121": 2.23, "In5–H122": 2.03, "In6–O165": 2.26, "In6–In263": 3.02, "In17–In263": 2.72, "In24–In263": 2.83, "O118–In263": 2.22, "Al143–O184": 2.09, "Al220–O228": 2.1}, "broken_bonds_angstrom": {"In1–O121": 3.33, "In2–O118": 3.59, "In99–O184": 2.88}}]}}, {"charge": "0", "formation_energy_eV": {"HSE06": 1.68, "HISS": 1.71, "r²SCAN": 1.54}, "in_HSE06": {"net_spin_moment_mu_B": 0, "atoms": [{"atom": "In263", "bonds_angstrom": {"O118": 2.253, "In3": 2.699, "In6": 2.753, "In17": 2.758}, "bond_angles_degrees": [92.2, 104.5, 106.5, 110.8, 112.6, 128.9], "iao_charge": 0.08}, {"atom": "O126", "bonds_angstrom": {"Al213": 1.732, "In6": 2.167, "In1": 2.196}, "bond_angles_degrees": [95.5, 125.5, 139.0], "iao_charge": -0.88, "iao_charge_in_the_clean_stack": -0.85}, {"atom": "Al197", "bonds_angstrom": {"O118": 1.755, "O121": 1.779, "O249": 1.807, "O227": 1.837}, "bond_angles_degrees": [97.8, 100.4, 102.3, 109.2, 118.3, 129.8], "iao_charge": 1.32, "iao_charge_in_the_clean_stack": 1.29}, {"atom": "O249", "bonds_angstrom": {"Al197": 1.807, "Al142": 1.85, "Al148": 1.894}, "bond_angles_degrees": [96.5, 117.3, 146.1], "iao_charge": -0.9, "iao_charge_in_the_clean_stack": -0.92}, {"atom": "Al258", "bonds_angstrom": {"O121": 1.74, "O236": 1.755, "O262": 1.766, "O156": 1.789}, "bond_angles_degrees": [88.8, 103.4, 107.3, 111.2, 117.4, 125.7], "iao_charge": 1.34, "iao_charge_in_the_clean_stack": 1.3}], "new_bonds_angstrom": {"In1–O126": 2.2, "In3–In263": 2.7, "In6–In263": 2.75, "In17–In263": 2.76, "O118–In263": 2.25, "Al190–O228": 2.24, "Al197–O249": 1.81}, "broken_bonds_angstrom": {"O126–Al197": 3.38, "O249–Al258": 2.65}, "largest_move_of_a_host_atom_angstrom": {"within 5 Å": 1.14, "beyond": 1.13}, "localised_orbitals": [{"eV": 0.24, "spin": "both", "filling": 1.0, "share_on_the_near_atoms": 0.69, "largest_shares": {"In263": 0.17, "In3": 0.14, "In17": 0.14, "P9": 0.08}}, {"eV": 0.4, "spin": "both", "filling": 1.0, "share_on_the_near_atoms": 0.68, "largest_shares": {"In6": 0.18, "In263": 0.18, "P13": 0.06, "P11": 0.06}}], "included_correction_for_periodic_images_eV": -0.01, "near_atoms_angstrom": {"In263": [0.0, 0.0, 0.0], "O118": [1.85, -0.35, -1.23], "In3": [-0.11, 2.6, -0.72], "In6": [-2.18, -1.38, -0.96], "In17": [0.6, -1.09, 2.46], "Al197": [1.67, -1.1, -2.81], "O126": [-0.87, -2.98, -1.6], "P9": [2.01, -2.81, 1.13], "O227": [0.19, -0.39, -3.64], "O123": [-0.41, 2.47, -2.8], "In2": [3.51, -1.37, -0.26], "P11": [1.94, 3.25, 1.0], "O117": [-3.7, -0.03, -1.93], "In24": [-2.5, 2.03, 2.66], "Al225": [0.24, 1.38, -3.94], "O121": [2.05, -2.79, -2.41], "In1": [0.84, -4.13, -0.84], "Al213": [-0.94, -3.78, -3.14], "O249": [2.97, -0.84, -4.04], "Al258": [3.16, -3.44, -3.58], "Al148": [2.6, 0.37, -5.45], "Al142": [4.7, -1.24, -4.55], "O156": [2.44, -3.48, -5.21], "O262": [4.8, -2.86, -3.87], "O236": [3.82, -5.04, -3.26]}}, "change of HSE06's formation energy in a cell of twice the area, eV": 0.12, "higher_forms_without_the_electronic_search": {"HSE06": [{"eV_higher": 0.11, "net_spin_moment_mu_B": 0, "new_bonds_angstrom": {"In2–O121": 2.29, "In3–In263": 2.7, "In5–H122": 2.0, "In6–In263": 2.74, "In17–In263": 2.74, "O118–In263": 2.18}, "broken_bonds_angstrom": {"In1–O121": 2.81}}], "r²SCAN": [{"eV_higher": 0.09, "net_spin_moment_mu_B": 0, "new_bonds_angstrom": {"In2–O121": 2.32, "In3–In263": 2.71, "In5–H122": 2.0, "In6–In263": 2.74, "In17–In263": 2.75, "O118–In263": 2.21}, "broken_bonds_angstrom": {"In1–O121": 2.73, "In3–O118": 3.35}}, {"eV_higher": 0.17, "net_spin_moment_mu_B": 0, "new_bonds_angstrom": {"In3–In263": 2.7, "In6–In263": 2.74, "In17–In263": 2.74, "O118–In263": 2.25}, "broken_bonds_angstrom": {"In3–O118": 3.35}}]}}, {"charge": "−1", "formation_energy_eV": {"HSE06": 3.02, "HISS": 3.2, "r²SCAN": 2.62}, "in_HSE06": {"net_spin_moment_mu_B": 1, "atoms": [{"atom": "In263", "bonds_angstrom": {"In3": 2.696, "In6": 2.714, "In17": 2.75, "In24": 2.846}, "bond_angles_degrees": [91.4, 98.0, 108.0, 111.8, 114.7, 130.4], "iao_charge": -0.28}, {"atom": "O126", "bonds_angstrom": {"Al213": 1.734, "In6": 2.126, "In1": 2.243}, "bond_angles_degrees": [94.0, 127.9, 137.9], "iao_charge": -0.87, "iao_charge_in_the_clean_stack": -0.85}, {"atom": "Al197", "bonds_angstrom": {"O118": 1.707, "O121": 1.788, "O249": 1.807, "O227": 1.854}, "bond_angles_degrees": [98.3, 101.3, 106.1, 111.2, 114.7, 123.5], "iao_charge": 1.31, "iao_charge_in_the_clean_stack": 1.29}, {"atom": "O249", "bonds_angstrom": {"Al197": 1.807, "Al142": 1.824, "Al148": 1.863}, "bond_angles_degrees": [98.8, 116.8, 142.5], "iao_charge": -0.91, "iao_charge_in_the_clean_stack": -0.92}, {"atom": "Al258", "bonds_angstrom": {"O121": 1.738, "O236": 1.76, "O262": 1.771, "O156": 1.791}, "bond_angles_degrees": [88.0, 103.6, 106.4, 110.9, 117.6, 126.9], "iao_charge": 1.34, "iao_charge_in_the_clean_stack": 1.3}], "new_bonds_angstrom": {"In1–O126": 2.24, "In3–In263": 2.7, "In6–In263": 2.71, "In17–In263": 2.75, "In24–In263": 2.85, "Al190–O228": 2.26, "Al197–O249": 1.81}, "broken_bonds_angstrom": {"O126–Al197": 3.48, "O249–Al258": 2.6}, "largest_move_of_a_host_atom_angstrom": {"within 5 Å": 1.25, "beyond": 1.24}, "hirshfeld_spins": {"In263": 0.26, "In24": 0.17, "In17": 0.09, "P15": 0.07}, "hyperfine_couplings_MHz": [{"atom": "In24", "isotope": "In-115", "isotropic": 1104.8, "principal_values": [1027.2, 1033.4, 1253.7]}, {"atom": "In17", "isotope": "In-115", "isotropic": 427.6, "principal_values": [386.4, 390.6, 505.8]}, {"atom": "In3", "isotope": "In-115", "isotropic": 300.2, "principal_values": [283.3, 290.6, 326.8]}, {"atom": "In263", "isotope": "In-115", "isotropic": 2.7, "principal_values": [-124.6, -119.1, 251.7]}], "localised_orbitals": [{"eV": 0.39, "spin": "down", "filling": 1.0, "share_on_the_near_atoms": 0.76, "largest_shares": {"In263": 0.21, "In3": 0.13, "In17": 0.11, "P11": 0.06}}, {"eV": 0.42, "spin": "up", "filling": 1.0, "share_on_the_near_atoms": 0.72, "largest_shares": {"In263": 0.19, "In6": 0.13, "P13": 0.09, "In24": 0.07}}, {"eV": 0.54, "spin": "down", "filling": 1.0, "share_on_the_near_atoms": 0.75, "largest_shares": {"In263": 0.2, "In6": 0.17, "P13": 0.1, "In3": 0.05}}, {"eV": 0.94, "spin": "up", "filling": 1.0, "share_on_the_near_atoms": 0.75, "largest_shares": {"In263": 0.23, "In24": 0.12, "In17": 0.08, "P15": 0.06}}, {"eV": 1.72, "spin": "down", "filling": 0.0, "share_on_the_near_atoms": 0.73, "largest_shares": {"In263": 0.21, "In24": 0.16, "In17": 0.08, "P15": 0.07}}], "included_correction_for_periodic_images_eV": 0.08, "near_atoms_angstrom": {"In263": [-0.79, 0.3, 0.66], "In3": [-0.07, 2.52, -0.7], "O118": [2.28, -0.19, -1.44], "In6": [-2.22, -1.4, -0.89], "In17": [0.61, -1.18, 2.5], "O126": [-0.9, -2.9, -1.61], "Al197": [1.79, -1.05, -2.83], "P9": [2.05, -2.72, 1.05], "O227": [0.26, -0.4, -3.65], "O123": [-0.36, 2.43, -2.77], "In2": [3.6, -1.26, -0.31], "P11": [1.9, 3.22, 1.0], "In24": [-2.33, 1.85, 2.48], "O117": [-3.69, -0.04, -1.93], "Al225": [0.29, 1.36, -3.92], "O121": [2.04, -2.78, -2.45], "In1": [0.85, -4.08, -0.85], "Al213": [-0.96, -3.74, -3.13], "O249": [3.0, -0.9, -4.16], "Al258": [3.17, -3.43, -3.6], "Al148": [2.63, 0.36, -5.48], "Al142": [4.73, -1.26, -4.59], "O156": [2.44, -3.51, -5.23], "O262": [4.82, -2.88, -3.9], "O236": [3.83, -5.03, -3.28]}}, "change of HSE06's formation energy in a cell of twice the area, eV": 0.01, "higher_forms_without_the_electronic_search": {"HSE06": [{"eV_higher": 0.14, "net_spin_moment_mu_B": 1, "new_bonds_angstrom": {"In1–O126": 2.21, "In3–In263": 2.69, "In6–In263": 2.75, "In17–In263": 2.75, "O118–In263": 2.33, "Al190–O228": 2.22, "Al197–O249": 1.81}, "broken_bonds_angstrom": {"O126–Al197": 3.4, "O249–Al258": 2.66}}], "r²SCAN": [{"eV_higher": 0.09, "net_spin_moment_mu_B": 1, "new_bonds_angstrom": {"In1–O126": 2.21, "In3–In263": 2.7, "In6–In263": 2.75, "In17–In263": 2.76, "O118–In263": 2.32, "Al190–O228": 2.17, "Al197–O249": 1.81}, "broken_bonds_angstrom": {"In3–O118": 3.63, "O126–Al197": 3.38, "O249–Al258": 2.67}}, {"eV_higher": 0.22, "net_spin_moment_mu_B": 1, "new_bonds_angstrom": {"In3–In263": 2.68, "In6–In263": 2.73, "In17–In263": 2.71, "In24–In263": 3.1, "O118–In263": 2.36}, "broken_bonds_angstrom": {"In3–O118": 3.36}}]}}, {"charge": "−2", "formation_energy_eV": {"HSE06": 4.61, "HISS": 4.99, "r²SCAN": 3.97}, "in_HSE06": {"net_spin_moment_mu_B": 0, "atoms": [{"atom": "In263", "bonds_angstrom": {"In3": 2.67, "In17": 2.676, "In6": 2.694, "In24": 2.715}, "bond_angles_degrees": [94.2, 104.4, 107.2, 109.3, 112.0, 128.6], "iao_charge": -0.41}, {"atom": "O126", "bonds_angstrom": {"Al213": 1.731, "In6": 2.158, "In1": 2.244}, "bond_angles_degrees": [94.1, 129.1, 136.7], "iao_charge": -0.87, "iao_charge_in_the_clean_stack": -0.85}, {"atom": "Al197", "bonds_angstrom": {"O118": 1.701, "O121": 1.783, "O249": 1.809, "O227": 1.862}, "bond_angles_degrees": [98.7, 100.4, 106.9, 109.5, 116.2, 122.7], "iao_charge": 1.31, "iao_charge_in_the_clean_stack": 1.29}, {"atom": "O249", "bonds_angstrom": {"Al197": 1.809, "Al142": 1.818, "Al148": 1.852}, "bond_angles_degrees": [99.5, 117.1, 140.9], "iao_charge": -0.91, "iao_charge_in_the_clean_stack": -0.92}, {"atom": "Al258", "bonds_angstrom": {"O121": 1.732, "O236": 1.76, "O262": 1.772, "O156": 1.795}, "bond_angles_degrees": [88.0, 103.2, 106.5, 110.3, 118.4, 127.1], "iao_charge": 1.34, "iao_charge_in_the_clean_stack": 1.3}], "new_bonds_angstrom": {"In1–O126": 2.24, "In3–In263": 2.67, "In5–H122": 2.13, "In6–In263": 2.69, "In17–In263": 2.68, "In24–In263": 2.71, "Al190–O228": 2.24, "Al197–O249": 1.81}, "broken_bonds_angstrom": {"O126–Al197": 3.5, "O249–Al258": 2.61}, "largest_move_of_a_host_atom_angstrom": {"within 5 Å": 1.28, "beyond": 1.26}, "localised_orbitals": [{"eV": 0.69, "spin": "both", "filling": 1.0, "share_on_the_near_atoms": 0.78, "largest_shares": {"In263": 0.21, "In3": 0.14, "In17": 0.11, "P11": 0.07}}, {"eV": 0.87, "spin": "both", "filling": 1.0, "share_on_the_near_atoms": 0.78, "largest_shares": {"In263": 0.19, "In6": 0.18, "P13": 0.1, "In24": 0.07}}, {"eV": 1.42, "spin": "both", "filling": 1.0, "share_on_the_near_atoms": 0.76, "largest_shares": {"In263": 0.22, "In24": 0.14, "In17": 0.09, "P15": 0.07}}], "included_correction_for_periodic_images_eV": 0.28, "near_atoms_angstrom": {"In263": [-0.8, 0.34, 0.73], "In3": [-0.06, 2.45, -0.71], "In6": [-2.2, -1.36, -0.83], "In17": [0.68, -1.16, 2.39], "O118": [2.38, -0.19, -1.48], "O126": [-0.89, -2.89, -1.59], "Al197": [1.81, -1.06, -2.83], "P9": [2.11, -2.76, 1.04], "O227": [0.28, -0.4, -3.65], "O123": [-0.35, 2.45, -2.8], "In24": [-2.41, 1.77, 2.38], "In2": [3.64, -1.27, -0.3], "P11": [1.92, 3.23, 1.01], "Al225": [0.3, 1.36, -3.93], "O117": [-3.7, -0.03, -1.93], "O121": [2.04, -2.79, -2.46], "In1": [0.84, -4.09, -0.83], "Al213": [-0.96, -3.73, -3.11], "O249": [3.0, -0.91, -4.19], "Al258": [3.17, -3.45, -3.6], "Al148": [2.64, 0.36, -5.49], "Al142": [4.74, -1.27, -4.59], "O156": [2.44, -3.52, -5.24], "O262": [4.82, -2.89, -3.91], "O236": [3.83, -5.05, -3.28]}}, "change of HSE06's formation energy in a cell of twice the area, eV": -0.1, "higher_forms_without_the_electronic_search": {"r²SCAN": [{"eV_higher": 0.27, "net_spin_moment_mu_B": 0, "new_bonds_angstrom": {"In3–In263": 2.66, "In6–In263": 2.69, "In17–In263": 2.66, "In24–In263": 2.7}, "broken_bonds_angstrom": {"In3–O118": 3.19}}]}}], "to_add_to_HSE06's_formation_energies_eV": {"with P from InP that is in equilibrium with the element In": -0.67, "with In from InP that is in equilibrium with the element P": 0.67}, "agreement_of_the_functionals": {"formation_energies_of_one_sign": "4 of 7"}, "run_times": ["r²SCAN relaxation in our DFT code (262 atoms): 101 s on 16 vCPUs (AMD EPYC).", "search of the defect's forms with the learned potential PET-MAD, 2 runs (262 atoms): 193 to 411 s each on 16 vCPUs (AMD EPYC, Intel Xeon).", "r²SCAN single point with a search for lower states in our DFT code (262 atoms): 168 s on 16 vCPUs (AMD EPYC).", "r²SCAN rough single points on the proposed forms in our DFT code, 4 runs (262 atoms): 98 to 211 s each on 16 vCPUs (AMD EPYC 9755, Intel Xeon 6975P-C).", "r²SCAN relaxation in our DFT code, 68 runs (262 atoms): 13 to 55 s each on one H100.", "relaxations with a learned potential, and not DFT, 14 runs (262 atoms): 7 to 17 s each on one shared H100.", "r²SCAN single point with a search for lower states in our DFT code, 11 runs (262 atoms): 13 to 23 s each on one H100.", "HSE06 relaxation in our DFT code (262 atoms): 233 s on 32 vCPUs (AMD EPYC).", "HSE06 single point with a search for lower states in our DFT code (262 atoms): 54 s on one H200.", "HSE06 relaxation in our DFT code, 23 runs (262 to 524 atoms): 21 to 127 s each on one H100.", "HSE06 single point with a search for lower states in our DFT code, 17 runs (262 atoms): 45 to 69 s each on one H100.", "HISS single point with a search for lower states in our DFT code, 7 runs (262 atoms): 62 to 95 s each on one H100.", "HISS single point with a search for lower states in our DFT code (262 atoms): 61 s on one H200.", "TASK single point with a search for lower states in our DFT code, 7 runs (262 atoms): 14 to 26 s each on one H100.", "TASK single point with a search for lower states in our DFT code (262 atoms): 163 s on 16 vCPUs (AMD EPYC).", "HSE06 relaxation in our DFT code (524 atoms): 54 s on one H200."]}